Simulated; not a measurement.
{"property": "adsorption energy", "adsorbate": "SiMe3(NHSiMe3)", "adsorbate_name": "hexamethyldisilazane", "adsorbate_formula": "C6H19NSi2", "surface": "bare α-Al₂O₃(0001)", "series": ["Adsorption of trimethylsilyl compounds, Me3SiX, on bare α-Al₂O₃(0001), changing the group X", "Adsorption of SiMe3(NHSiMe3) on bare oxides, changing the oxide", "Adsorption of SiMe3(NHSiMe3) on α-Al₂O₃(0001), changing how the surface is ended"], "definition": "The energy of the slab with one adsorbate, less those of the relaxed clean slab and the free adsorbate, so that a negative one means binding. It has no zero-point, thermal or spin–orbit term.", "method": "Plane-wave PAW DFT, with a dipole correction and Gaussian smearing of 0.01 eV, extrapolated to none. r²SCAN+rVV10 relaxed the slabs at a cutoff of 570 eV with the Γ point. rev-vdW-DF2, RPBE-D3, HSE06-D3 and ωB97M-V are self-consistent single points on those structures, at 510 eV (570 for ωB97M-V). D3 is the dftd3 library's, with zero damping for RPBE and Becke–Johnson damping for HSE06. The free adsorbate is in a box, at Γ, relaxed from a conformer that the learned potential OrbMol chose. The DFT code's cutoffs are the middle of a smooth edge, and its single points have its search for lower electronic states. The slab's runs have no spin, and that with the adsorbate was tested for a magnetic state.", "slab": "The slab was cut from the bulk crystal, with 4 Al–O₃–Al layers, of which the lowest is held. Its back is bare and relaxed. Its cell has 56 Al and 84 O, and one adsorbate on one side, which is 0.73 per nm².", "search": "The learned potential PET-MAD with D3 and another learned potential proposed poses from 240 starts and 48 further moves. DFT took a few steps in 10 trials, and went on to relax 5. The search was for the whole molecule, and didn't look for its reactions, whose products may lie much lower. Starts were put in contact, so a barrier may lie between the gas and a structure here.", "known_errors": "Against 25 measured energies of small molecules on bare MgO, TiO₂ and ZnO, r²SCAN+rVV10 passed our check. It missed them by 0.12 eV on average (20% of their mean), always binding too strongly, and changes between like cases by 0.08 eV (23%). The other methods' errors in the energies were 9% in rev-vdW-DF2, 17% in RPBE-D3, 24% in HSE06-D3 and 19% in ωB97M-V. None of those adsorbates had Si, so this case counts as unchecked. In 76 adsorptions of molecules on silicon and, less often, its oxide and nitride, mostly weak ones, the mean differences from our values corrected to CCSD(T) were 8% (0.05 eV) for r²SCAN+rVV10, 10% for rev-vdW-DF2, 12% for ωB97M-V, 15% for RPBE-D3 and 17% for HSE06-D3. In 70 random cases, two searches that were at least as thorough as this one differed by over 0.05 eV in five (by up to 1.2 eV, or about 50%), and in a sixth only one of them found a minimum with the molecule whole. So a lower structure is missed in a few per cent or more. In 25 cases, 1.3 to 2 times the area moved the energy by 0.02 eV on average (1%), and 0.19 at most. In 27 cases on nine crystalline faces, a slab half as thick again moved it by 0.01 eV on average (1%) and 0.08 at most, but on rutile TiO₂(110) the thickness moved it by up to 0.3 eV (12%).", "adsorption_energy_eV": {"r²SCAN+rVV10": -1.92, "rev-vdW-DF2": -1.72, "RPBE-D3": -1.9, "HSE06-D3": -2.22, "ωB97M-V": -2.01}, "agreement": "The 5 functionals agree on the sign. They span 0.50 eV, or 26% of r²SCAN+rVV10's value.", "log10_of_the_desorption_rate_per_s": {"about": "Only an estimate, which takes the binding energy for the barrier. Its prefactor of 1e16 per second is assumed, and could be off by two or three powers of ten. Each 0.1 eV of error in the energy is about another, and r²SCAN+rVV10 mostly binds too strongly, so the true rate is probably higher, and may lie outside the range. A reaction may come first.", "150 °C": {"r²SCAN+rVV10": -7, "range_over_the_functionals": [-10, -4]}, "300 °C": {"r²SCAN+rVV10": -1, "range_over_the_functionals": [-4, 1]}}, "in_r²SCAN+rVV10": {"geometry": {"about": "A bond here is a distance within 0.4 Å of the sum of two covalent radii, or 0.3 Å with H.", "binding": "Its N is bonded to 1 Al of the surface.", "bonds_to_the_surface": {"adsorbate N (which had bonds to 1 H and 2 Si) to surface Al (which had bonds to 3 O)": {"ang": [2.04], "bond_index_ICOBI": [0.45]}}, "height_of_its_lowest_N_over_the_outermost_Al_and_O_ang": 2.54, "its_most_changed_bonds_free_and_adsorbed_ang": {"Si–N": [[1.732, 1.843], [1.732, 1.825]], "Si–C": [[1.872, 1.849], [1.871, 1.854], [1.869, 1.854], [1.871, 1.86]], "N–H": [[1.01, 1.028]]}, "angles_free_and_adsorbed_deg": {"at its bonded N": [[114.5, 114.5, 131.0], [104.6, 106.5, 114.8]]}, "largest_move_in_the_slab_but_for_H_ang": {"Al": 0.42}, "shortest_distance_to_its_periodic_images_ang": 5.47}, "parts_of_the_energy_eV": {"straining_the_slab": 0.55, "straining_the_adsorbate": 0.52, "between_its_periodic_images_without_the_slab": -0.01, "joining_the_two_in_those_shapes": -2.98}, "rVV10's_term_within_the_whole_eV": -0.63, "bader_charges_e": {"net_on_the_adsorbate's_atoms": 0.01, "at_its_closest_bonds_before_and_after": {"adsorbate N (which had bonds to 1 H and 2 Si)": [-1.99, -2.01], "surface Al (which had bonds to 3 O)": [2.55, 2.57]}}, "dipole_of_the_free_adsorbate_debye": 0.47, "shift_of_the_vacuum_level_on_adsorption_eV": -0.77, "other_relaxed_structures": [{"binding": "Its C is near enough to the surface's Al for a long or partial bond. It donates 1 hydrogen bond.", "closest_bonds": ["adsorbate C (which had bonds to 3 H and 1 Si) to surface Al (which had bonds to 3 O), 2.41 Å"], "energy_from_the_same_zero_eV": -1.34}], "structure": {"about": "In Å, from the slab's nearest atom, with z along the outward normal.", "cell_ang": [[12.576, 0.0, 0.0], [-6.288, 10.891, 0.0], [0.0, 0.0, 31.0]], "adsorbate": ["Si 1.26 0.97 2.85", "C 0.79 2.68 2.34", "H -0.26 2.89 2.60", "H 1.41 3.40 2.90", "H 0.92 2.86 1.28", "C 1.17 0.91 4.72", "H 0.20 1.21 5.13", "H 1.90 1.65 5.05", "H 1.46 -0.04 5.15", "C 3.00 0.47 2.42", "H 3.22 0.52 1.36", "H 3.19 -0.56 2.76", "H 3.70 1.11 2.95", "C -2.38 -1.95 2.10", "Si -1.34 -0.68 2.97", "C -0.87 -1.49 4.59", "C -2.30 0.90 3.16", "N 0.15 -0.24 2.02", "H -2.89 -1.46 1.27", "H -3.12 -2.32 2.82", "H -1.79 -2.78 1.73", "H 0.02 -2.12 4.48", "H -0.69 -0.80 5.42", "H -1.69 -2.16 4.88", "H -3.30 0.67 3.54", "H -2.42 1.38 2.18", "H -1.84 1.62 3.84", "H 0.71 -1.10 1.94"], "nearest_atoms_of_the_slab": ["Al 0.00 0.00 0.00", "O -3.86 -1.45 -0.59", "O 4.20 0.11 -0.58", "O 0.68 4.08 -0.57", "Al -3.58 -3.10 -0.38", "O 2.30 2.05 -0.55", "O -2.01 -3.68 -0.58", "O -1.27 -1.03 -0.58", "O -0.26 1.62 -0.55", "O 1.54 -0.57 -0.56", "O -2.91 0.96 -0.54", "Al 2.66 0.52 -1.43", "Al 0.89 2.57 -1.70", "Al 4.50 -1.55 -0.49", "Al -0.90 4.67 -0.47", "O 0.62 -2.99 -0.53", "Al -2.66 -0.51 -1.71", "Al 3.60 3.13 -0.53", "Al -0.89 -2.55 -1.43", "O 5.17 2.52 -0.56", "Al -4.49 1.56 -0.50", "O -2.19 3.59 -0.55", "O 3.32 4.79 -0.56", "O 3.19 -2.61 -0.55", "Al 1.80 5.19 -1.43", "Al -5.38 -1.03 -1.44", "Al -1.77 2.05 -1.41", "Al 5.38 1.04 -1.71"]}}, "orbital_levels_from_the_vacuum_eV": {"about": "A thin slab's edges differ from a thick crystal's, and may be those of either face. An empty level within 1.2 eV of the vacuum is left out.", "r²SCAN+rVV10": {"clean_slab_over_the_whole_zone": {"highest_filled": -6.63, "lowest_empty": -1.29}, "free_adsorbate": {"highest_filled": -5.75}, "with_the_adsorbate_on_the_mesh": {"highest_filled": -5.8, "shares_of_those_on_the_adsorbate": [0.01]}}, "HSE06": {"clean_slab_over_the_whole_zone": {"highest_filled": -7.37}, "free_adsorbate": {"highest_filled": -6.41}, "with_the_adsorbate_on_the_mesh": {"highest_filled": -6.57, "shares_of_those_on_the_adsorbate": [0.01]}}}, "runs_below": "They are those on the slab with its adsorbate, and any that ran out of memory. The references' had like inputs, and are left out with their warnings. The first steps were stopped after six on purpose, which the DFT code can call a failure.", "run_times": ["run in the DFT code that needed more memory: 43 s on 8 vCPUs (AMD EPYC).", "relaxations with a learned potential, and not DFT (168 atoms): 30 s on one shared H100.", "search for poses with the learned potential PET-MAD-S 1.6.0 and D3 (168 atoms): 3,280 s on 16 vCPUs (AMD EPYC).", "r²SCAN+rVV10 first steps from several poses in the DFT code, 3 runs (168 atoms): 304 to 537 s each on 8 vCPUs (AMD EPYC).", "r²SCAN+rVV10 relaxation, 5 runs (168 atoms): 35 to 398 s each on 8 vCPUs (AMD EPYC).", "r²SCAN+rVV10 single point, 3 runs (168 atoms): 106 to 242 s each on 8 vCPUs (AMD EPYC).", "rev-vdW-DF2 and RPBE single points (168 atoms): 45 s on 8 vCPUs (AMD EPYC).", "HSE06 single point (168 atoms): 21 s on one H200.", "ωB97M-V single point (168 atoms): 32 s on one H200."]}